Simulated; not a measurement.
{"formula": "RhIr2InB", "space_group": "P4/mmm", "property": "electric field gradients and quadrupole couplings", "method": {"name": "r²SCAN", "program": "dft", "known_error": "These runs use's own PAW data, which differ from the ground state's."}, "notes": ["The gradients are for atoms at rest. Vzz is the tensor's principal value of largest size. A coupling is the size of eQVzz/h, for the isotope's tabulated quadrupole moment Q (Stone, IAEA, INDC(NDS)-0833, 2021).", "Spin–orbit coupling is left out, which can move the gradients at and beside Ir and In. In our tests it moved some heavy elements' by next to nothing, and Bi's in Bi₂Se₃ by over half."], "caution": "Some of these results are doubtful; see the notes after them.", "structure": {"cell": {"a": 4.124, "c": 4.139}, "sites": [["Rh", "1a", 0, 0, 0], ["Ir", "2e", 0, 0.5, 0.5], ["In", "1c", 0.5, 0.5, 0], ["B", "1b", 0, 0, 0.5]], "relaxed_in": "r²SCAN", "starting_structure": "a calculated one from the Alexandria database"}, "values": {"sites": {"Rh": {"Vzz_1e21_V_per_m2": -0.24, "asymmetry": 0.0}, "Ir": {"Vzz_1e21_V_per_m2": -18.2, "asymmetry": 0.18, "Vzz_axis": "at right angles to c (towards a neighbouring B)", "isotope": "191Ir", "quadrupole_coupling_size_MHz": 358, "highest_NQR_line_MHz": 180}, "In": {"Vzz_1e21_V_per_m2": -1.4, "asymmetry": 0.0, "isotope": "115In", "quadrupole_coupling_size_MHz": 26.0, "highest_NQR_line_MHz": 4.34}, "B": {"Vzz_1e21_V_per_m2": 0.35, "asymmetry": 0.0, "isotope": "11B", "quadrupole_coupling_size_MHz": 0.348, "highest_NQR_line_MHz": 0.174}}}, "ground_state": {"method": "r²SCAN", "program": "dft", "energy_above_hull_meV_per_atom": 78, "magnetic_order": "none"}, "notes_on_the_results": {"notes": ["By Löwdin's projections in the DFT code, Ir's d orbitals hold 7.99 electrons, and dxy + dx²−y² − (dxz + dyz)/2 − dz² is +0.41, with z along the axis of Vzz. These counts move charge from anions to cations, so they compare only between sites with like neighbours, and to about 0.03 electron. A positive imbalance makes Vzz more positive, but uneven p orbitals, which aren't counted, often outweigh it.", "The gradient at Ir is less sure than the known error says.", "At Rh, In and B, a coarser mesh of k-points may change the gradient by up to a quarter, or by 0.04 × 10²¹ V/m² where it is small."]}, "run_times": {"this_property": ["r²SCAN single point with electric field gradients (5 atoms, 5,488 k-points): 53 s on 4 vCPUs (Intel Xeon).", "r²SCAN single point with electric field gradients on a coarser k-mesh as a check (5 atoms, 2,560 k-points): 20 s on 4 vCPUs (Intel Xeon).", "r²SCAN single point (5 atoms, 1,152 k-points): 11 s on 4 vCPUs (Intel Xeon).", "Together these used 5.6 vCPU-minutes."]}}